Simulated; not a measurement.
{"property": "capture of carriers at a defect's level", "host": "silicon", "formula": "Si", "space_group": "Fd-3m", "defect": "Sn on a site of Si next to a vacancy of Si", "symbol": "Sn_Si–v_Si", "level": "(0/-1)", "series": ["Capture at the levels of Sn_Si–v_Si in silicon", "Capture at the (0/-1) level of Sn_Si in silicon, alone and with a neighbouring defect", "Capture at the (0/-1) level of v_Si in silicon, alone and with a neighbouring defect"], "method": "Every value is calculated by DFT, and not measured, in our plane-wave PAW DFT code. Each is under its method's name: the screened hybrid HSE06; DD-r²SCAN, which is r²SCAN with a share of 1/ε∞ = 0.089 of unscreened exact exchange; the middle-range hybrid HISS; or plain r²SCAN, whose gap is too narrow. The cell has 216 sites, on r²SCAN's lattice, with a shifted 2×2×2 k-mesh and smooth cutoffs centred on 300 eV (HSE06, DD-r²SCAN, HISS and r²SCAN). Each charge's start came from a search of many sites, shapes and spins in r²SCAN and HSE06, on an earlier build. HSE06 relaxed those starts. To find two states that a downhill path joins, one charge's structure is then given the other charge and relaxed. Each method relaxed both states at those spins, and followed each along the line through the minima, with closed shells kept unpolarised. Lower electronic states were searched for at both minima's structures, and not at the other points. The points take a looser SCF tolerance than the default, which moved a test's energy by under 0.2 meV. Where the carrier leaves its orbital on the defect, the difference of the two curves is extended as a straight line. Levels have Kumagai and Oba's correction (Phys. Rev. B 89, 195205), and count from that method's own band edges. Cross-sections follow Alkauskas, Yan and Van de Walle (Phys. Rev. B 90, 075202), on each method's anharmonic curves. All take HSE06's electron–phonon coupling with the bands within 26 meV of the edge, uncorrected for the cell's charge, and a point charge's Sommerfeld factor at HSE06's harmonic mean mass. That analysis is by our own code. There is no spin–orbit coupling, dispersion term, vibrational entropy or narrowing of the gap by vibrations.", "lab_check": {"result": "This kind missed most of the marks that were set before it was compared with measurements. Only its levels passed. The figures are HSE06's, mostly for Si, Ge and GaN, and no gate oxide or silicon nitride was checked.", "levels": "Passed in HSE06 and DD-r²SCAN, and missed in the other two. 55 of 57 were found, and missed by 0.13 eV on average (10% of the gap), and by up to 0.67. DD-r²SCAN's missed by 0.13, HISS's by 0.18 and r²SCAN's by 0.28. Differences within a host missed by 0.14 eV, which is 90% of their mean size, though those over 0.2 eV had the right sign in 93% of pairs. The only three in oxides (Ga₂O₃ and ZnO) were all about 0.4 eV too shallow (34 to 71% of their depth). HSE06's gaps of GaN and AlN are 8% too narrow, and the other hybrids' 5 to 16% too wide. Oxides' gaps may be further off.", "relaxation_energies": "Missed. 20 were too large by 0.17 eV on average (53% of the measured mean), as an offset and not a factor, and the other hybrids' were larger still. In GaN about 0.07 eV of that comes from how the measured ones are defined. Changes within a host were good to 28%, and those over 0.1 eV had the right sign in 96% of pairs. Ten phonon energies were 37% too low, largely as they leave out the ions beyond the cell.", "light": "Missed. All 16 energies were too low, by 0.45 eV on average (17%; DD-r²SCAN's missed by 12% and HISS's by 11%) and by up to 1.3 in ZnO, though changes over 0.2 eV within a host all had the right sign. Ten widths in GaN were within 11% on average, but their order was unreliable.", "cross_sections": "Missed badly. 30 of 44 got a value. The 16 that release under three times their relaxation energy were off by a median factor of 10, and by up to 10⁵. The other 14 were off by a median factor of about 6,000, and by up to 10¹⁰ or more, nearly all too low, as were all 7 at attractive centres.", "barriers": "Missed. The cross-sections' own had a value for only 11, which missed by 0.02 eV on average, or as much as their size. Of the 16 classical barriers on the curves, 8 were under 0.1 eV, and the rest were 0.12 to 2.3 eV. So a high barrier or a small cross-section here doesn't show that the real capture is slow."}, "known_error": "A random sample, of 69 levels of 25 defects, was repeated in HSE06 in a cell about twice as large, at one k-point. In gaps over 2 eV the levels moved by 0.3% of the gap on average, the relaxation energies by 1.5% of their mean and the barriers by 5% of theirs. In narrower gaps those were 1.3%, 7% and 27%, the last mostly in a few cases. Cross-sections typically moved under twofold, but at worst by over 10⁵ (in Ge). By the later, fuller set of those repeats, about one in nine distances between the minima, and one in seven Huang–Rhys factors, moved by 10% or more. Searching 26 crossings in all coordinates changed their barriers by about 20% of their mean, and lowered 5 by over 0.1 eV. In a small cell, VASP's HSE06 repeated 172 sums of the two relaxation energies to 0.3% of their mean in the wider gaps, and to 0.5% in the narrower. In one more it ended in another electronic state, and was 55% higher. A barrier that rests on an extended curve is rough. Searching 61 defects again, with three times the random moves, found a lower state at 7 of their 183 stable charges (4%).", "definitions": "Q is the mass-weighted distance along the straight line from the higher charge's minimum (x = 0) to the lower's (x = 1). A charge's relaxation energy is its energy at the other's structure above its own minimum. Its phonon energy is from the cell's curvature along Q about that minimum, and its Huang–Rhys factor counts the phonons in its relaxation. A barrier on the curves is the least classical energy at which the two states meet, with the carrier at its band's edge. Tunnelling or a crossing off the line can make a real activation energy far lower, and a repulsive centre's field adds to it. Marcus's is (released − λ)²/4λ, for the mean relaxation energy λ, where the two are within twofold. A capture is inverted if it releases more than the final charge's relaxation energy. Light's energies are vertical ones, between the level and that band's edge. They're given where they lie in the gap and both charges keep the carrier on the defect, and don't show that it glows. A width is at half height, for a Gaussian. It takes one vibration along the line for all those in the cell, and so is narrower than they would give wherever soft and stiff ones both take part. A cross-section is for direct capture by many phonons alone, into one final structure, and is the coefficient over √(3kT/m), with the density-of-states mass. It leaves out capture through excited or hydrogen-like states, other vibrations, Auger capture and light, so a real one can be far larger. The carrier is taken to be in its band, though many oxides trap holes by themselves. A host's atom between the sites, with an empty site beside it, has sometimes just swung aside by about 1 Å, with its bonds whole. A small v is a vacancy.", "notes_with_values_in_HSE06_unless_they_name_another_method": ["Some of these results are doubtful; see the notes after them."], "band_gap_eV": {"HSE06": 1.14, "DD-r²SCAN": 1.15, "HISS": 1.42, "r²SCAN": 0.77}, "level_above_valence_band_eV": {"HSE06": 0.69, "DD-r²SCAN": 0.69, "HISS": 0.93, "r²SCAN": 0.48}, "distance_between_the_minima_u½Å": {"HSE06": 0.81, "DD-r²SCAN": 0.78, "HISS": 4.35, "r²SCAN": 0.6}, "longest_move_of_an_atom_Å": {"HSE06": 0.05, "DD-r²SCAN": 0.05, "HISS": 0.38, "r²SCAN": 0.04}, "states": [{"charge": 0, "net_spin_μB": 2, "structure_in_HSE06": "One Sn lies between the sites, with 6 Si at 2.85 to 2.87 Å. A 4-fold site of Si is empty, 1.17 Å from the Sn. A 4-fold site of Si is empty, 1.19 Å from the Sn. The two empty sites are 2.36 Å apart.", "relaxation_energy_eV": {"HSE06": 0.05, "DD-r²SCAN": 0.05, "HISS": 0.1, "r²SCAN": 0.03}, "phonon_energy_meV": {"HSE06": 25, "DD-r²SCAN": 25, "HISS": 8, "r²SCAN": 27}, "Huang_Rhys_factor": {"HSE06": 2.0, "DD-r²SCAN": 1.8, "HISS": 12.0, "r²SCAN": 1.2}}, {"charge": -1, "net_spin_μB": 1, "structure_in_HSE06": "One Sn lies between the sites, with 6 Si at 2.81 to 2.84 Å. A 4-fold site of Si is empty, 1.18 Å from the Sn. A 4-fold site of Si is empty, 1.18 Å from the Sn. The two empty sites are 2.36 Å apart.", "relaxation_energy_eV": {"HSE06": 0.05, "DD-r²SCAN": 0.05, "HISS": 0.17, "r²SCAN": 0.03}, "phonon_energy_meV": {"HSE06": 25, "DD-r²SCAN": 26, "HISS": 10, "r²SCAN": 28}, "Huang_Rhys_factor": {"HSE06": 2.0, "DD-r²SCAN": 1.8, "HISS": 16.0, "r²SCAN": 1.2}}], "electron_capture": {"reaction": "Sn_Si–v_Si(0) + e⁻ → Sn_Si–v_Si(-1)", "centre": "neutral", "energy_released_eV": {"HSE06": 0.45, "DD-r²SCAN": 0.46, "HISS": 0.48, "r²SCAN": 0.29}, "barrier_rests_on_an_extended_curve_in": "HSE06, DD-r²SCAN and r²SCAN", "barrier_on_the_curves_eV": {"HSE06": 0.79, "DD-r²SCAN": 1.07, "HISS": 0.41, "r²SCAN": "0.5 to 0.9, by whether the extension is straight or follows the carrier's eigenvalue, whose 0.9 is usually the nearer"}, "Marcus's_barrier_eV": {"HSE06": 0.81, "DD-r²SCAN": 0.94, "HISS": 0.24, "r²SCAN": 0.53}, "emitted_light_eV": {"HSE06": 0.4, "DD-r²SCAN": 0.42, "HISS": 0.32, "r²SCAN": 0.26}, "its_width_at_0_K_eV": {"HSE06": 0.08, "DD-r²SCAN": 0.08, "HISS": 0.08, "r²SCAN": 0.07}, "absorbed_light_that_frees_the_carrier_eV": {"HSE06": 0.5, "DD-r²SCAN": 0.51, "HISS": 0.58, "r²SCAN": 0.32}, "doubts_on_the_cross_section": "In HSE06 the capture releases over three times its relaxation energy, where one vibration gives far too little, and other routes usually take over.", "direct_multiphonon_cross_section_at_300_K_cm²": {"HSE06": 4.4e-22, "DD-r²SCAN": 2.1e-23}, "its_range_among_the_hybrids_in_decades": 1.3, "in_HSE06": {"coupling_eV_per_u½Å": 0.0093, "coupling_taken_at": "Sn_Si–v_Si(-1)", "Sommerfeld_factor_at_300_K": 1.0, "coefficient_at_300_K_cm³_per_s": 9e-15, "cross_section_cm²": {"150 K": 9.4e-24, "450 K": 7.9e-21}, "its_activation_energy_near_300_K_eV": 0.18}}, "hole_capture": {"reaction": "Sn_Si–v_Si(-1) + h⁺ → Sn_Si–v_Si(0)", "centre": "attractive", "energy_released_eV": {"HSE06": 0.69, "DD-r²SCAN": 0.69, "HISS": 0.93, "r²SCAN": 0.48}, "barrier_rests_on_an_extended_curve_in": "HSE06, DD-r²SCAN and r²SCAN", "barrier_on_the_curves_eV": {"HSE06": "over 2.5", "DD-r²SCAN": "over 2.5", "HISS": "not found, as the level stops moving", "r²SCAN": 1.97}, "Marcus's_barrier_eV": {"HSE06": 2.04, "DD-r²SCAN": 2.2, "HISS": 1.22, "r²SCAN": 1.58}, "emitted_light_eV": {"HSE06": 0.64, "DD-r²SCAN": 0.64, "HISS": 0.84, "r²SCAN": 0.45}, "its_width_at_0_K_eV": {"HSE06": 0.08, "DD-r²SCAN": 0.08, "HISS": 0.04, "r²SCAN": 0.07}, "absorbed_light_that_frees_the_carrier_eV": {"HSE06": 0.74, "DD-r²SCAN": 0.73, "HISS": 1.1, "r²SCAN": 0.51}, "doubts_on_the_cross_section": "In HSE06 the capture releases over three times its relaxation energy, where one vibration gives far too little, and other routes usually take over. An attractive centre often captures much faster through its hydrogen-like states.", "direct_multiphonon_cross_section_at_300_K_cm²": {"HSE06": "under 1e-24", "DD-r²SCAN": "under 1e-24", "r²SCAN": 8.1e-24}, "in_HSE06": {"coupling_eV_per_u½Å": 0.019, "coupling_taken_at": "Sn_Si–v_Si(-1)", "Sommerfeld_factor_at_300_K": 6.9}}, "agreement_between_methods": {"the_level_lies": {"in the gap's upper half": "HSE06, DD-r²SCAN, HISS and r²SCAN"}, "the_lower_barrier_on_the_curves_is": {"the electron's": "HSE06 and DD-r²SCAN"}, "the_electron's_capture_is": {"inverted": "HSE06, DD-r²SCAN, HISS and r²SCAN"}, "the_hole's_capture_is": {"inverted": "HSE06, DD-r²SCAN, HISS and r²SCAN"}, "range_of_λ_among_the_hybrids_as_percent_of_its_mean": 112}, "atoms_in_HSE06": {"orbital_that_takes_the_carrier": "By Löwdin's projections at x = 0.5 and one k-point, which can make like atoms differ, it has 19% on Si1 (mostly p), 18% on Si5 (mostly p), 10% on Si3 (mostly p) and 10% on Si4 (mostly p), and 12% on the half of the atoms that is furthest from the defect.", "bonds_and_near_distances_that_change_most_Å_from_0_to_-1": ["Si1–Sn1 2.867 → 2.810", "Si6–Si4 3.834 → 3.781", "Si3–Si2 3.831 → 3.780", "Si5–Sn1 2.851 → 2.809", "Si6–Si5 3.835 → 3.801", "Si3–Sn1 2.866 → 2.841", "Si2–Sn1 2.867 → 2.843", "Si4–Sn1 2.852 → 2.839", "Si9–Si8 2.353 → 2.342"], "shortest_distances_between_a_vacancy's_neighbours_Å": ["Si–Sn 2.87 → 2.81 (3.85 in the perfect crystal)", "Si–Sn 2.87 → 2.84 (3.85 in the perfect crystal)", "Si–Sn 2.87 → 2.84 (3.85 in the perfect crystal)", "Si–Si 3.83 → 3.78 (3.85 in the perfect crystal)", "Si–Si 3.83 → 3.78 (3.85 in the perfect crystal)", "Si–Si 3.83 → 3.80 (3.85 in the perfect crystal)"], "columns": "atom | place at x = 0, in Å from the defect's middle | move to x = 1, in Å | moments at x = 0 and 1, in μB", "nearest_atoms": ["Sn1 | -0.01 -0.01 -0.01 | 0.01 0.01 0.01 | 0.06 0.04", "Si1 | 1.95 1.95 -0.76 | -0.04 -0.03 0.01 | 0.17 -0.03", "Si2 | -0.76 1.95 1.95 | 0.01 -0.03 0.01 | 0.17 0.14", "Si3 | 1.95 -0.76 1.95 | -0.03 0.01 0.01 | 0.17 0.14", "Si4 | -1.95 0.77 -1.95 | 0.03 -0.01 -0.01 | 0.17 0.14", "Si5 | -1.95 -1.95 0.77 | 0.04 0.03 -0.01 | 0.17 -0.03", "Si6 | 0.77 -1.95 -1.95 | -0.01 0.03 -0.01 | 0.17 0.14", "Si7 | 3.32 3.32 0.65 | -0.02 -0.02 -0.03 | 0.01 -0.01", "Si8 | 0.68 3.42 -2.07 | 0.03 0.00 -0.01 | 0.02 0.00", "Si9 | 2.05 4.78 -3.42 | 0.00 0.01 -0.01 | 0.02 0.00"]}, "curves_in_HSE06": {"columns": "x | Q in u½Å | the cell's energy in eV above its own minimum, of Sn_Si–v_Si(0) | of Sn_Si–v_Si(-1). Brackets mark a point that the curve leaves out, as one charge's electrons are changing their state there or before it, and a dash one that wasn't obtained.", "points": ["-7.51 | -6.10 | 2.586 | –", "-5.45 | -4.42 | 1.392 | –", "-3.53 | -2.86 | 0.593 | –", "-1.68 | -1.36 | 0.137 | (0.244)", "0.00 | 0.00 | 0.000 | 0.050", "0.25 | 0.20 | 0.003 | 0.028", "0.50 | 0.41 | 0.012 | 0.013", "0.75 | 0.61 | 0.028 | 0.003", "1.00 | 0.81 | 0.050 | 0.000", "2.67 | 2.16 | 0.360 | 0.145", "4.37 | 3.54 | 0.985 | 0.612", "6.04 | 4.90 | 1.921 | 1.413", "7.74 | 6.28 | (3.217) | 2.615"]}, "host_crystal": {"primitive_cell_Å": ["0.0000 2.7221 -2.7221", "-2.7221 -2.7221 0.0000", "0.0000 2.7221 2.7221"], "supercell_matrix": [[-3, -6, -3], [-3, 0, 3], [-3, 0, -3]], "nearest_image_Å": 16.3, "means_over_directions_in_HSE06": {"optical_permittivity": 11.22, "static_permittivity": 11.2}, "masses_of_one_band_and_valley_in_HSE06": {"electron": {"density_of_states": 0.32, "harmonic_mean": 0.26}, "hole": {"density_of_states": 0.57, "harmonic_mean": 0.22}}}, "notes_on_the_results": {"notes_with_values_in_HSE06_unless_they_name_another_method": ["In Sn_Si–v_Si(0), Sn has left its site.", "Sn_Si–v_Si(0) has parallel spins that are shared among several atoms, which a hybrid's single determinant may favour too much.", "In Sn_Si–v_Si(-1), Sn has left its site.", "In DD-r²SCAN and r²SCAN Sn_Si–v_Si(-1) changes its electronic state on the way to the conduction band, probably as its remaining hole hops to the carrier's atom. Its curve is extended from before that change.", "In HISS an atom ended over 0.25 Å from its start, so the values are for another structure than HSE06's.", "In HISS the level stops moving along the line before it reaches the valence band. An excited state, which an extended curve may follow, or other motions could still take it there, so this doesn't show that holes are captured slowly."]}, "run_times": ["HSE06 relaxation and search for lower electronic states in our DFT code, 3 runs (215 atoms): 32 to 45 s each on one H200.", "HSE06 in our DFT code: both charges' relaxations, the points of both curves, and the searches for lower electronic states (215 atoms): 294 s on one H200.", "HSE06 relaxation of the perfect supercell, and band edges in the primitive cell, in our DFT code (216 atoms): 23 s on one H200.", "HSE06 electron–phonon couplings with the band edges in our DFT code (215 atoms): 143 s on one H200.", "DD-r²SCAN in our DFT code: both charges' relaxations, the points of both curves, and the searches for lower electronic states (215 atoms): 493 s on one H200.", "DD-r²SCAN relaxation of the perfect supercell, and band edges in the primitive cell, in our DFT code (216 atoms): 19 s on one H200.", "HISS in our DFT code: both charges' relaxations, the points of both curves, and the searches for lower electronic states (215 atoms): 405 s on one H200.", "HISS relaxation of the perfect supercell, and band edges in the primitive cell, in our DFT code (216 atoms): 29 s on one H100.", "r²SCAN in our DFT code: both charges' relaxations, the points of both curves, and the searches for lower electronic states (215 atoms): 3,978 s on 32 vCPUs (Intel Xeon).", "r²SCAN relaxation of the perfect supercell, and band edges in the primitive cell, in our DFT code (216 atoms): 36 s on 32 vCPUs (AMD EPYC)."]}